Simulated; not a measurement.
{"formula": "Ca2Mg2PuN4", "space_group": "C2/m", "property": "refractive index and optical absorption", "method": {"name": "r²SCAN by independent particles, moved to HSE06's gap, without excitons, local fields, phonons or spin–orbit coupling", "program": "dft", "known_error": "In our test on PbTe, whose gap spin–orbit coupling nearly closes, this method falsely made it a solar cell of 28% efficiency."}, "notes": ["Spin–orbit coupling, which is left out, splits a partly filled f shell, and may change the gap and this spectrum markedly.", "The onsets share the error of HSE06's gap. We have no test on such magnets, and in our tests on four magnetic dioxides of actinides HSE06 missed the measured gap by 0.3 eV on average.", "The remaining notes are on the crystal's structure and ground state.", "A partly filled 5f shell has several states in r²SCAN, and a calculation can end in one that is up to 0.1 eV per atom above the lowest, with another gap and another ranking of the magnetic orders.", "r²SCAN puts the filled 5f levels of plutonium too high and the empty ones too low, so the real gap may be much wider than r²SCAN's.", "The ground state's two gaps alone don't show whether spin–orbit coupling has inverted the bands.", "With spin–orbit coupling a gap in r²SCAN is usually too narrow, unless the bands are inverted, so it needn't be nearer the real one than the gap without.", "r²SCAN can choose the wrong magnetic order, or give one to a crystal that really has none."], "caution": "Some of these results are doubtful; see the notes after them.", "values": {"refractive_index_at_long_wavelengths": 2.56, "electronic_permittivity": 6.53, "refractive_index_at_589_nm": 2.77, "refractive_index_at_589_nm_by_polarisation": {"at 18° from c": 2.5, "at 19° from b": 2.8, "at 28° from a": 3.03}, "birefringence_at_long_wavelengths": 0.404, "birefringence_at_589_nm": 0.533, "abbe_number": null, "onset_of_direct_absorption_at_1_per_μm_eV": 1.63, "onset_above_band_gap_eV": 0.17, "onset_of_direct_absorption_at_10_per_μm_eV": 2.09, "direct_absorption_at_589_nm_per_μm": 10, "efficiency_of_an_ideal_solar_cell_0.5_μm_thick_by_direct_absorption_percent": 26.1}, "structure": {"cell": {"a": 11.598, "b": 3.483, "c": 8.46, "beta": 127.02}, "sites": [["Ca", "4i", 0.1811, 0, 0.79], ["Mg", "4i", 0.3587, 0, 0.6275], ["Pu", "2a", 0, 0, 0], ["N", "4i", 0.2238, 0, 0.3156], ["N", "4i", 0.4251, 0, 0.1131]], "relaxed_in": "r²SCAN", "starting_structure": "a calculated one from the Alexandria database"}, "ground_state": {"method": "r²SCAN", "program": "dft", "energy_above_hull_meV_per_atom": 29, "magnetic_order": "antiferromagnetic"}, "notes_on_the_results": {"notes": ["Spin–orbit coupling takes much of r²SCAN's gap, so this spectrum, which lacks it, may be far from the real one.", "Every transition is moved up by 0.96 eV, which makes the least direct gap 1.61 eV, as in HSE06. The band gap in HSE06 is 1.46 eV, and without phonons nothing is absorbed between the two.", "The transition across r²SCAN's least direct gap is weak: its Kane energy 2|p|²/m is 0.63 eV, as a mean over polarisations. That is summed over the 2 transitions within about 0.03 eV of the lowest. The first transition at that point whose mean Kane energy is 1 eV or more lies 2.93 eV higher.", "Some polarisation reaches 1 per μm at 1.62 eV, and at 2.04 eV all of them do, a spread of 0.42 eV. The first polarisation lies at 58° from c and the last at 34° from a, 84° apart.", "Up to 9 eV, the mean ε₂, smoothed by 0.1 eV, has peaks of 2.5 at 2.1 eV, 6.1 at 4.2 eV, 6.1 at 4.8 eV and 5.6 at 5.8 eV.", "Light of 589 nm lies above the direct gap, so the index there is the real part of a complex one, which we haven't tested and which can change fast with the wavelength. The mean index doesn't rise from 656 nm to 486, where it is 2.89 and 2.66, so it has no Abbe number.", "Sunlight (AM1.5G) offers 30.6 mA/cm² above the band gap of 1.46 eV, of which a film 500 nm thick on a mirror, with no reflection at its front, absorbs 24.5 by direct transitions. With only the radiative loss of a perfect absorber with that gap, a film's efficiency would be 26.1%. That is as uncertain as the absorption near the edge.", "The shift exceeds the gap that it corrects, so the strength of the absorption near the edge is uncertain. Where that absorption is strong, the index is uncertain too, even at long wavelengths. In a magnet one shift for all transitions is crude, and those within an ion's own shell, which colour many such crystals, are missing. With Pu, spin–orbit coupling could lower the edge by anything from almost nothing to about 1.2 eV, and no value from this spectrum is corrected for that. If p, d or f levels of Pu form a band edge, spin–orbit coupling mixes them, which can brighten a weak or forbidden transition, though not one that parity forbids, and can shrink the spread between polarisations. r²SCAN misplaces the f levels of Pu, so the transitions from or to them are unreliable.", "The remaining notes are on the crystal's structure and ground state.", "The ground state's moments on plutonium are the spins alone, without the orbital moments that spin–orbit coupling brings. The real moments on plutonium, and their order, may be quite different, or they may vanish."]}, "run_times": {"this_property": ["HSE06 single point with band energies, 2 runs (18 atoms, 36 k-points, bands at 6 k-points, spin-polarised): 12 to 13 min each on 16 vCPUs (Intel Xeon).", "PBEsol+U single point, 2 runs (18 atoms, 12 k-points, spin-polarised): 11 to 18 s each on 4 vCPUs (Intel Xeon).", "PBEsol+U search for the lowest filling of the orbitals (18 atoms, 12 k-points, spin-polarised, light settings): 53 s on 4 vCPUs (Intel Xeon).", "r²SCAN single point with independent-particle optics, 2 runs (18 atoms, 378 k-points, spin-polarised): 3.2 min (1 k-point for the optics, 68 empty bands) and 71 min (102 empty bands, k·p interpolation between the k-points) on 16 vCPUs (Intel Xeon).", "Together these used 27 vCPU-hours."]}}